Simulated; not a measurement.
{"formula": "Mg3Rh5Si2", "space_group": "P4/mbm", "property": "orbital make-up of the electronic states", "method": {"name": "r²SCAN, with Löwdin's projections of the states", "program": "our DFT code", "known_error": "In our tests on 61 crystals, our DFT code and VASP agreed within 0.05 eV on a centre and 1 point on a share nine times in ten, but another choice of orbitals often changes a share by 10 to 60% of itself, and typically moves a centre by 0.1 eV, or by 0.3 for an early metal's d and 0.7 for a metal's p."}, "notes": ["Our DFT code projects the states on free atoms' orbitals, made orthogonal by Löwdin's method, and our own script averages over energy, so counts and shares are approximate.", "A shell's centre is the mean energy of the middle 80% of its filled states, over all its element's atoms, and its marks are the means around their 10% and 90% points. Its count includes its share of the bonds, so a formally empty shell has one too.", "Energies are from the Fermi level, and states are counted down to −12 eV, or −17 for Si 3p. A shell may have gaps between its marks, so its centre is a mean and needn't be a level. Weight in a distant band can pull a mark far out, and the centre too.", "Densities of states are of both spins, and are converged to about 5%, except beside narrow peaks and in dips. Those at the Fermi level are averaged over about 0.1 eV, so beside a steep edge they take in its tail.", "The rest of the states lies in shells that aren't named, such as most elements' outer s, or in no orbital, as between the atoms. Most metals' empty p shells aren't projected on, so their neighbours' counts and shares take in part of that weight."], "structure": {"cell": {"a": 9.646, "c": 3.192}, "sites": [["Mg", "2a", 0, 0, 0], ["Mg", "4g", 0.1717, 0.6717, 0], ["Rh", "2c", 0, 0.5, 0.5], ["Rh", "8j", 0.0719, 0.2081, 0.5], ["Si", "4g", 0.37, 0.87, 0]], "relaxed_in": "r²SCAN", "starting_structure": "a calculated one from the Alexandria database"}, "values": {"filled_shells": {"Rh 4d": {"electrons_per_atom": 8.7, "centre_eV": -2.69, "lower_mark_eV": -5.0, "upper_mark_eV": -1.1}, "Si 3p": {"electrons_per_atom": 2.8, "centre_eV": -4.7, "lower_mark_eV": -6.4, "upper_mark_eV": -1.5}}, "states_at_the_fermi_level_per_eV_per_atom": 0.31, "mean_states_per_eV_per_atom_in_ranges_from_the_fermi_level": {"−1.5 to 0 eV": 0.68, "−0.3 to 0 eV": 0.31, "0 to 0.3 eV": 0.28, "0 to 1.5 eV": 0.34}, "shares_at_the_fermi_level_percent": {"Rh 4d": 60, "Si 3p": 17, "the rest": 23}, "states_at_the_fermi_level_per_eV_per_atom_of_its_element": {"Rh 4d": 0.37, "Si 3p": 0.27}}, "ground_state": {"method": "r²SCAN", "program": "our DFT code", "energy_above_hull_meV_per_atom": 54, "magnetic_order": "none"}, "notes_on_the_results": {"notes": ["Within 1.5 eV of the Fermi level the density of states, per eV and atom and averaged over about 0.1 eV, is highest (1.33) at the lower end of that range. Within 1.5 eV of the Fermi level it is lowest (0.21) at +0.35 eV."]}, "run_times": {"this_property": ["Our DFT code, r²SCAN single point with density of states (20 atoms, 176 k-points, 1,029-point k-mesh for the density of states): 57 s on 16 vCPUs (Intel Xeon)."]}}